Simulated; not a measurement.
{"formula": "WPt6Cu5", "space_group": "Cmmm", "property": "vacancy", "of": {"defect": "Cu vacancy", "site": ["Cu", "2d", 0, 0, 0.5], "charge": 0}, "method": {"name": "r²SCAN supercell, relaxed in a fixed cell", "program": "dft", "known_error": "In 25 pure metals the vacancy's energy was 0.3 eV from the measured one on average and up to 1.1 eV off; no alloy or metallic compound was checked, and of magnetic compounds only two oxides, whose O vacancies were 0.3 and 0.9 eV too high."}, "notes": ["It is in a supercell of 72 atoms that repeats every 11.0 Å.", "In the compound the chemical potential of Cu is at most its element's, and wherever it is lower, the vacancy costs less by as much.", "An element's sites are numbered in the order in which the structure lists them.", "The values leave out spin–orbit coupling."], "structure": {"cell": {"a": 3.91, "b": 11.73, "c": 7.23}, "sites": [["W", "2a", 0, 0, 0], ["Pt", "4l", 0, 0.5, 0.2454], ["Pt", "8n", 0, 0.1665, 0.2504], ["Cu", "2d", 0, 0, 0.5], ["Cu", "4i", 0, 0.3327, 0], ["Cu", "4j", 0, 0.3353, 0.5]], "relaxed_in": "r²SCAN", "starting_structure": "a calculated one from the Alexandria database"}, "values": {"formation_energy_with_its_atom_put_in_its_element_eV": 0.89, "the_same_with_no_atom_moved_eV": 0.95, "element_as": "fcc Cu (space group Fm-3m)", "change_of_net_moment_muB": 0.0}, "ground_state": {"method": "r²SCAN", "program": "dft", "energy_above_hull_meV_per_atom": 10, "magnetic_order": "none"}, "notes_on_the_results": {"notes": ["Of the sites that DFT relaxed, the cheapest is Cu1.", "Relaxing moves the nearest atoms: 8 Pt by 0.02 Å inwards on average; 4 Cu by 0.01 Å inwards.", "A learned potential (PET-OMat) gave DFT its first guesses, and found no other low minimum by pushing the atoms around this vacancy. Also relaxed: Cu2, 0.22 eV higher (its largest move is Pt's 0.06 Å); Cu3, 0.32 eV higher (its largest move is Pt's 0.04 Å). That comparison is only on the relaxation's coarser k-points."]}, "run_times": {"this_property": ["The learned potential PET-OMat, relaxations of a supercell with a vacancy (71 atoms, 3 defect positions): 70 s on 16 vCPUs (AMD EPYC).", "r²SCAN relaxation in a fixed cell, 4 runs (16 k-points, 4 steps): from 36 s (72 atoms) to 1.9 min (71 atoms) on 16 vCPUs, summing to 4.8 min.", "r²SCAN single point, 11 runs: from 22 s (71 atoms, 16 k-points) to 3.5 min (71 atoms, 16 k-points, spin-polarised) on 16 vCPUs, summing to 17 min.", "r²SCAN single point (12 atoms, 96 k-points): 12 s on 4 vCPUs (Intel Xeon).", "Together these used 6.1 vCPU-hours.", "Its runs, timed or not, include those on the perfect crystal, but not any shared ones behind its element's energy."]}}